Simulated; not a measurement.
{"material": "amorphous InGaZnO₄", "defect": "Hf in place of In", "method": "These results are calculated by density functional theory, in the hybrid HSE06 unless a key names another functional. The film is modelled by 6 periodic cells, with no surface, which were chosen from 8 for a low energy and a wide gap. First the learned potential PET-MAD-S 1.6 quenched them from the melt at about 60 K/ps, with springs to keep hot anions from pairing. r²SCAN then aged each by keeping whichever of over 100 local disturbances lowered it, and r²SCAN+rVV10 relaxed it to zero stress. Plain r²SCAN then relaxed its atoms once more. Each site is a random In atom of a cell. The film only relaxes about the defect, and isn't melted or annealed with it, so an impurity that was there during growth may be bonded otherwise. Our plane-wave PAW DFT code relaxed each charge at fixed volume and spin, first in r²SCAN (500 eV) from distorted starts and from the neighbouring charges' structures, and then in HSE06 (450 eV) from the best of those, at the k-point (¼, ¼, ¼), with Γ too for the band edges. Spin–orbit coupling and zero-point motion are left out. Charged cells have Kumagai and Oba's correction, and vertical levels that of Gake et al., both in our own code, with the film's dielectric constants from perturbation theory in r²SCAN, at Γ in one to three of its cells.", "known_error": "In our tests, mostly on vacancies, H and main-group guests in oxides and nitrides, a site's thermodynamic level in HSE06 moved by 0.05 eV in VASP at the same structures (root mean square), by 0.2 in a cell four times as large, and by 0.2 with 60% more starts, which moved a mean of six sites by 0.1. Most hardly moved, and a few by 1 eV or more. Those starts moved HSE06's vertical levels by 0.4 eV, and formation energies in both HSE06 and r²SCAN by 0.2, apart from two sites in Si₃N₄. Where we compared them, HSE06's gaps of such cells lay from about 1.5 eV under measured ones (SiO₂ and AlN) to about 1 over (Nb₂O₅), so whether a level near an edge is in a real film's gap isn't settled.", "check_against_measurements": "In HSE06, eleven vertical levels in amorphous oxides were 0.9 eV from measured absorption, photoemission and detrapping energies (root mean square), which misses our bar of 0.6, though an absorption also has the attraction that these leave out. The error in a change was 1.2 eV, against 2.1 for predicting none. HSE06's thermodynamic levels in two silicate glasses failed against redox potentials in melts: under 80% of pairs were in order, and changes were worse than predicting none. A melt compensates each charge and these cells don't, and the errors follow the defect's charge, by about 1 eV for each unit.", "definitions": "A level is the Fermi level at which two relaxed charges are equal in energy, whatever barrier lies between them. A vertical level keeps the atoms of its first charge, and has no attraction between electron and hole. Each method's edges are its own highest filled and lowest empty levels of the same cell with nothing added. They can be tail states, and they and the film's own traps can lie on the miscoordinated atoms that a fast quench leaves. U is the level at which a charge gains an electron less that at which it loses one. It is given only at sites where every carrier is on or beside the defect, and the spin on the Hf changes in both steps with no bond between anions made or broken, so its mean needn't be the difference of the mean levels. A carrier counts as spread if under about half of it lies in a sphere of 15 atoms' volume. So small a cell can't hold a shallow, hydrogen-like state. A state with no unpaired electron is spin-restricted. Each method has its own state of each charge, which is the lowest that it found, except that one with a spread carrier has to be 0.7 eV lower to count, and one with a carrier trapped elsewhere 0.5 eV. Charges that weren't tried can be lower, as the film itself can trap further carriers. A bond is any contact within 0.45 Å of the covalent radii's sum that no third atom bridges at over 80°. Formation energies have the Fermi level at the method's own valence edge, and exchange atoms with hcp Hf and tetragonal In. They leave out what the glass itself gained, where undoing the defect shows a gain. If the Hf held all the change, its formal valence would be the charge plus 3. An atom's spin or share is that in its Voronoi cell.", "charges_tried": ["+1", "0", "−1"], "site": "6 of 6", "place_angstrom": [6.59, 5.05, 0.94], "bonds_of_the_In_that_was_there_in_r2scan": "O at 2.04, O at 2.09, O at 2.10, O at 2.11, O at 2.26 Å", "the_host_cells_atoms_by_number_of_bonds_in_r2scan": {"Ga": {"4": 10, "5": 4, "6": 1}, "In": {"5": 8, "6": 7}, "O": {"3": 29, "4": 31}, "Zn": {"3": 1, "4": 10, "5": 4}}, "structure_before_relaxing_made_from_the_r2scan_host": {"lattice_angstrom": [[10.852, 0.009, 0.116], [0.005, 11.096, 0.023], [0.115, 0.02, 10.898]], "positions_angstrom": {"Ga1": [1.98, 8.16, 0.97], "Ga2": [5.51, 4.21, 3.62], "Ga3": [10.78, 1.68, 2.45], "Ga4": [3.16, 4.22, 8.77], "Ga5": [2.85, 0.72, 4.8], "Ga6": [7.01, 8.14, 6.9], "Ga7": [9.15, 3.21, 10.74], "Ga8": [-0.01, 5.17, 2.72], "Ga9": [3.76, 7.09, 9.47], "Ga10": [5.55, 5.18, 7.57], "Ga11": [4.86, 7.73, 2.02], "Ga12": [4.9, 6.99, 5.09], "Ga13": [1.64, 10.48, 9.37], "Ga14": [3.97, 1.52, 7.95], "Ga15": [0.06, 2.41, 5.04], "In16": [0.74, 5.44, 10.12], "In17": [9.33, 0.13, 10.84], "In18": [3.83, 9.48, 6.91], "In19": [6.89, 8.58, 10.39], "In20": [1.81, 6.89, 6.87], "In21": [9.7, 8.4, 8.48], "In22": [9.42, 7.43, 0.89], "In23": [0.25, 2.29, 8.01], "In24": [10.63, 9.72, 3.07], "In25": [7.03, 9.74, 2.78], "In26": [8.84, 0.07, 5.67], "In27": [7.78, 1.88, 2.81], "In28": [2.65, 11.22, 1.82], "In29": [6.36, 1.34, 10.68], "O30": [7.24, 0.03, 4.24], "O31": [2.4, 2.44, 8.46], "O32": [6.36, 2.83, 1.26], "O33": [9.89, 6.07, 4.13], "O34": [5.69, 9.21, 1.35], "O35": [6.45, 10.56, 9.72], "O36": [4.61, 5.48, 9.2], "O37": [4.25, 0.77, 0.54], "O38": [7.52, 0.29, 1.38], "O39": [4.84, 8.38, 10.06], "O40": [3.23, 7.75, 5.34], "O41": [2.32, 6.85, 10.66], "O42": [8.4, 1.73, 9.76], "O43": [2.53, 4.11, 10.57], "O44": [-0.14, 0.96, 6.41], "O45": [4.26, 1.05, 6.19], "O46": [8.71, 8.5, 2.8], "O47": [10.74, 3.49, 9.83], "O48": [7.59, 7.55, 8.59], "O49": [2.96, 8.03, 8.11], "O50": [9.97, 6.67, 9.68], "O51": [7.92, 4.44, 10.33], "O52": [2.38, 10.36, 5.8], "O53": [7.41, 1.24, 6.77], "O54": [4.79, 6.08, 1.21], "O55": [9.07, 9.21, 10.45], "O56": [1.63, 5.49, 5.31], "O57": [1.62, 2.02, 1.53], "O58": [10.26, 9.62, 5.09], "O59": [10.41, 0.04, 1.59], "O60": [4.02, 0.57, 3.37], "O61": [1.85, 5.41, 2.53], "O62": [0.33, 8.14, 1.71], "O63": [2.05, 2.44, 4.96], "O64": [2.31, 9.88, 11.06], "O65": [9.35, 2.55, 1.52], "O66": [4.03, 3.65, 2.54], "O67": [5.84, 9.59, 6.77], "O68": [3.09, 8.12, 2.42], "O69": [3.36, 10.88, 8.65], "O70": [6.24, 2.58, 4.07], "O71": [5.53, 6.85, 6.8], "O72": [7.85, 7.39, 5.49], "O73": [10.42, 3.55, 6.54], "O74": [10.58, 7.14, 6.85], "O75": [5.79, 7.75, 3.66], "O76": [4.19, 3.95, 7.16], "O77": [1.3, 11.23, 3.43], "O78": [8.48, 9.68, 7.24], "O79": [10.24, 5.44, 1.14], "O80": [9.61, 1.44, 4.08], "O81": [7.25, 4.56, 7.67], "O82": [7.41, 6.98, 0.69], "O83": [0.5, 0.83, 9.68], "O84": [4.46, 5.23, 4.71], "O85": [0.61, 9.52, 8.22], "O86": [7.01, 5.08, 3.0], "O87": [1.76, 5.32, 8.25], "O88": [5.48, 2.07, 8.86], "O89": [0.21, 3.41, 3.37], "Zn90": [6.93, 10.81, 7.91], "Zn91": [4.45, 10.25, 10.31], "Zn92": [3.23, 5.01, 1.14], "Zn93": [7.74, 6.73, 3.68], "Zn94": [10.51, 5.32, 5.87], "Zn95": [1.59, 2.38, 10.54], "Zn96": [7.19, 2.69, 8.01], "Zn97": [9.67, 7.8, 5.23], "Zn98": [2.2, 3.36, 3.05], "Zn99": [2.99, 4.13, 5.66], "Zn100": [5.96, 1.13, 5.34], "Zn101": [0.63, 10.22, 6.4], "Zn102": [4.82, 1.91, 2.2], "Zn103": [8.26, 5.74, 8.96], "Zn104": [2.43, 6.71, 3.83], "Hf105": [6.59, 5.05, 0.94]}}, "gap_in_hse06_ev": 2.77, "gap_in_r2scan_ev": 1.54, "levels": [{"charges": "+1/0", "above_valence_edge_in_hse06_ev": null, "below_conduction_edge_in_hse06_ev": null, "notes_on_hse06": ["Here there is no value, as a carrier is spread over the cell at charge 0."]}, {"charges": "0/−1", "above_valence_edge_in_hse06_ev": null, "below_conduction_edge_in_hse06_ev": null, "notes_on_hse06": ["Here there is no value, as a carrier is spread over the cell at charge 0 and −1."]}], "states_in_hse06": [{"charge": "+1", "unpaired_electrons": 0, "lowest_of_the_charges_tried_at_fermi_levels": "throughout the gap", "formation_energy_in_r2scan_ev": -7.02, "correction_included_in_hse06_ev": 0.28, "bonds_of_the_added_Hf": "O at 1.99, O at 2.02, O at 2.02, O at 2.02, O at 2.15 Å", "unpaired_electrons_tried_in_either_method": [0], "starts": {"HSE06": 1, "r²SCAN": 6}, "largest_force_ev_per_angstrom": 0.014}, {"charge": "0", "unpaired_electrons": 1, "carriers": "some spread over the cell", "bonds_of_the_added_Hf": "O at 1.99, O at 2.02, O at 2.02, O at 2.02, O at 2.15 Å", "atoms_with_most_spin": [{"atom": "In17", "spin": 0.03, "from_the_added_atom_angstrom": 5.7, "bonds": "O at 2.03, O at 2.08, O at 2.15, O at 2.25, O at 2.35 Å"}], "unpaired_electrons_tried_in_either_method": [1], "starts": {"HSE06": 2, "r²SCAN": 7}, "largest_force_ev_per_angstrom": 0.016, "relaxed_positions_of_atoms_that_moved_over_0.15_angstrom": {"O32": [6.32, 2.95, 1.17]}}, {"charge": "−1", "unpaired_electrons": 0, "carriers": "some spread over the cell", "bonds_of_the_added_Hf": "O at 1.99, O at 2.02, O at 2.02, O at 2.02, O at 2.15 Å", "unpaired_electrons_tried_in_either_method": [0, 2], "starts": {"HSE06": 2, "r²SCAN": 10}, "largest_force_ev_per_angstrom": 0.013, "relaxed_positions_of_atoms_that_moved_over_0.15_angstrom": {"O32": [6.32, 2.95, 1.17]}}]}